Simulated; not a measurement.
{"fragment": "Al(N(CH3)2)2(Me-amd)", "formula": "AlC8H21N4", "abbreviations": {"Me-amd": "N,N'-dimethylacetamidinate, C4H9N2"}, "face": "η₂-CuAl(001)", "about": "Part of a network of reactions for the thermal atomic layer deposition of CuAl on itself. The slab was cut from the crystal at rev-vdW-DF2's lattice (a = 12.064, b = 4.085, c = 6.914 Å), and is 11.3 Å thick, with its lowest 70% of atoms held and Al and Cu outermost. That cell is monoclinic, with β = 124.9°. In rev-vdW-DF2 it had the lowest surface energy of 43 endings of 6 low-index faces that aren't polar, each in its smallest cell, at chemical potentials midway between those of the film's equilibria with its two neighbouring solids. In rev-vdW-DF2's tests of this slab with Cl, CO and an adatom, a finer k-mesh than the energies' moved an energy of adsorption by up to 0.02 eV (1.6%), a wider cell (where the site was the same) by 0.01 eV (1.1%), and more held layers by 0.05 eV (3.6%), where the percentages are of those energies' mean size. The film is taken to be this form of the crystal, though it may grow in another, or be amorphous.", "method": "Plane-wave PAW DFT. rev-vdW-DF2 made the structures and vibrations, from starts that learned potentials proposed, and r²SCAN+rVV10, optB88-vdW and RPBE are single points on those structures. optB88-vdW is close kin to rev-vdW-DF2, so their agreement shows little, and RPBE has no dispersion, so it binds large fragments too weakly. A star marks what is adsorbed. Each fragment is alone in its cell on a clean face, where a film that grows is crowded and rough. Energies are electronic, with no zero-point energy unless they say so. The slab is Al72Cu66, with its lowest 96 atoms held, in a cell of 1.48 nm² by 30 Å, with a dipole correction. Its k-mesh is 2×2 shifted for structures and 3×3 shifted for energies, which are extrapolated from a Gaussian smearing of 0.2 eV. Each energy had a search for lower electronic states. rev-vdW-DF2's also tested for a magnet, and the other methods have spin only where it found one. Free molecules and solids were relaxed in rev-vdW-DF2 too, in cells and meshes of their own, and each method has one cutoff for them and the slab. Atoms count as bonded within 1.22 times the sum of their covalent radii plus 0.1 Å, and hollows of different stacking aren't told apart. Wavenumbers are with the slab held still, so by the reduced mass the stretch of a bond to one of its atoms is too low, by up to about half where that atom is much the lighter.", "search": "The learned potential PET-MAD relaxed 112 starts, which were made by docking it at random sites. It then tried 96 changes to the lowest. Another learned potential relaxed 144 more starts. DFT relaxed 4 of the proposed structures.", "known_errors": ["Against 9 binding energies of H, O and small molecules on Ru, Rh and Ir, derived from measurements, the mean absolute error was 0.33 eV (29% of the mean size) in rev-vdW-DF2, 0.49 (43%) in r²SCAN+rVV10, 0.33 (29%) in optB88-vdW and 0.29 (25%) in RPBE. In rev-vdW-DF2, all of them were too strong. RPBE's error is mostly that of NH₃ and two alkanes, which it binds too weakly or not at all. In rev-vdW-DF2, 7 differences between them of over 0.2 eV (0.61 on average) were 25% off, and 100% had the right sign. So rev-vdW-DF2 missed our pass mark (0.2 eV and 25%, with differences under 50% off and 85% right in sign). Trends between faces are barely tested. No measured case had a halogen, a precursor or a large ligand, or was on Mo or a compound.", "In all 26 whole reactions that were checked against tabulated enthalpies (of metal halides, carbonyls and RuO₄), all four methods put the way from the gaseous precursor to the film too far uphill, by a mean 1.6 to 1.9 eV a molecule (47% to 57% of the mean size). Their spread doesn't show this error, and how it's shared among the steps is unknown.", "A random 75 early fragments were searched again, about three times as hard and from another seed. In rev-vdW-DF2 that found a state over 0.1 eV lower (3% of a mean formation energy) in 6 of them, by at most 0.8 eV. The larger ones among them had had about 50 to 65 starts on PET-MAD, where later ones have 112."], "first_starts_that_became_something_else_on_PET-MAD": {"Al(N(CH3)2)2* + Me-amd*": 3}, "adsorption_energy_eV": {"reaction": "Al(N(CH3)2)2(Me-amd)(g) → Al(N(CH3)2)2(Me-amd)*", "rev-vdW-DF2": -3.05, "r²SCAN+rVV10": -3.36, "optB88-vdW": -3.19, "RPBE": -0.88, "range": "2.48 eV, 95% of their mean size (0.31 eV without RPBE)", "signs": "agree"}, "formation_energy_eV": {"reaction": "Al(solid) + 8 CH4(g) + 4 NH3(g) → Al(N(CH3)2)2(Me-amd)* + 11.5 H2(g)", "rev-vdW-DF2": 3.66, "r²SCAN+rVV10": 4.4, "optB88-vdW": 3.12, "RPBE": 7.84, "range": "4.72 eV, 99% of their mean size (1.28 eV without RPBE)", "signs": "agree"}, "desorption": {"about": "Whole, by detailed balance with an ideal gas, assuming that every collision sticks with no barrier, on 15 sites a nm². It may react sooner. The adsorbate's atoms vibrate harmonically on a rigid slab, with imaginary modes and those under 50 cm⁻¹ raised to that, which understates the entropy of what is loosely bound.", "°C": [200, 300, 400], "rev-vdW-DF2_zero_point_change_on_adsorbing_eV": 0.12, "free_energy_of_adsorption_at_10_Pa_eV": {"rev-vdW-DF2": [-1.14, -0.76, -0.38], "r²SCAN+rVV10": [-1.45, -1.07, -0.69], "optB88-vdW": [-1.28, -0.9, -0.52]}, "log10_rate_constant_per_s": {"rev-vdW-DF2": [-8.4, -3.0, 0.8], "r²SCAN+rVV10": [-11.7, -5.7, -1.5], "optB88-vdW": [-9.9, -4.2, -0.2], "range": [3.3, 2.7, 2.3]}, "unbound_at_this_structure_or_too_weakly_bound_for_a_rate_in": ["RPBE"]}, "in_rev-vdW-DF2": {"bonded": "Al to 2 Al and 1 Cu; N to 1 Al (×3)", "bonds_to_the_slab_Å": {"Al1–Cu(s)": [2.32], "Al1–Al(s)": [2.72, 2.81], "N6–Al(s)": [2.1], "N15–Al(s)": [2.04], "N24–Al(s)": [2.01]}, "own_bonds_Å": {"Al1–N6": 1.98, "C2–N6": 1.48, "N6–C7": 1.48, "Al1–N15": 1.98, "C11–N15": 1.48, "N15–C16": 1.48, "C20–N24": 1.47, "N24–C25": 1.34, "C25–C26": 1.51, "Al1–N30": 1.91, "C25–N30": 1.35, "N30–C31": 1.47}, "bader_charge_e": -0.52, "bader_charges_e": {"Al1": 2.23, "C2": 0.28, "N6": -1.47, "C7": 0.3, "C11": 0.3, "N15": -1.49, "C16": 0.28, "C20": 0.3, "N24": -1.32, "C25": 1.01, "C26": 0.01, "N30": -1.35, "C31": 0.33}, "work_function_eV": {"clean": 4.1, "with_it": 2.62}, "d_band_centre_of_the_bonded_atoms_when_clean_eV": -3.42, "largest_move_of_a_slab_atom_Å": 0.37, "wavenumbers_cm-1": "54 61 78 83 99 124 139 156 161 167 184 193 194 200 218 224 229 231 242 251 269 288 291 303 317 347 369 374 404 419 456 466 499 516 527 569 646 834 884 890 971 1005 1014 1020 1023 1076 1078 1079 1085 1092 1098 1108 1119 1133 1137 1148 1200 1204 1343 1368 1370 1377 1380 1402 1407 1407 1411 1414 1423 1426 1430 1433 1436 1438 1444 1445 1453 1455 1459 1471 1508 2875 2878 2881 2885 2901 2909 2927 2930 2938 2938 2951 2957 2963 2974 2981 2991 3002 3010 3018 3026 3064", "poses_and_their_eV_above_it_on_the_structures_mesh": [["Al to 2 Al and 1 Cu; N to 1 Al (×3)", 0.0], ["Al to 2 Al and 1 Cu; N to 1 Al (×3)", 0.07], ["Al to 3 Al and 2 Cu; N to 1 Al (×3)", 0.44]], "structure_Å": "Al1 0.00 0.00 2.03; C2 2.63 0.92 2.63; H3 2.83 -0.03 2.12; H4 2.68 0.76 3.73; H5 3.44 1.63 2.37; N6 1.32 1.47 2.23; C7 1.09 2.72 2.99; H8 0.97 2.53 4.07; H9 0.20 3.24 2.61; H10 1.95 3.40 2.85; C11 -2.28 1.82 2.91; H12 -3.36 1.99 2.79; H13 -1.76 2.70 2.52; H14 -2.07 1.71 3.99; N15 -1.88 0.61 2.16; C16 -2.74 -0.51 2.61; H17 -3.80 -0.28 2.40; H18 -2.47 -1.44 2.09; H19 -2.63 -0.68 3.70; C20 -1.30 -4.51 2.58; H21 -1.85 -4.52 3.53; H22 -2.04 -4.68 1.78; H23 -0.57 -5.34 2.55; N24 -0.67 -3.20 2.33; C25 -0.15 -2.60 3.40; C26 0.09 -3.40 4.66; H27 -0.76 -3.34 5.35; H28 0.24 -4.46 4.42; H29 0.98 -3.04 5.19; N30 0.19 -1.29 3.43; C31 0.57 -0.70 4.72; H32 -0.15 -0.96 5.52; H33 0.57 0.39 4.62; H34 1.57 -1.01 5.05; Al(s) 1.11 1.77 0.17; Cu(s) 0.33 -0.59 -0.19; Al(s) -1.75 0.88 0.14; Al(s) -0.36 -2.90 0.37"}, "run_times": ["a search for a fragment's poses with the learned potential PET-MAD (172 atoms): 2,083 s on 16 vCPUs (Intel Xeon).", "relaxations with a learned potential, and not DFT (172 atoms): 22 s on one shared H100.", "rev-vdW-DF2 relaxation of a slab, 5 runs (138 to 172 atoms): 83 to 895 s each on 16 vCPUs (AMD EPYC, Intel Xeon).", "rev-vdW-DF2 single point on a slab, with a search for lower electronic states, 3 runs (138 to 172 atoms): 58 to 1,080 s each on 16 vCPUs (AMD EPYC, Intel Xeon).", "r²SCAN+rVV10 single point on a slab, with a search for lower electronic states, 2 runs (138 to 172 atoms): 311 to 467 s each on 16 vCPUs (AMD EPYC).", "optB88-vdW single point on a slab, with a search for lower electronic states, 2 runs (138 to 172 atoms): 132 to 238 s each on 16 vCPUs (AMD EPYC, Intel Xeon).", "RPBE single point on a slab, with a search for lower electronic states, 2 runs (138 to 172 atoms): 86 to 166 s each on 16 vCPUs (AMD EPYC, Intel Xeon).", "rev-vdW-DF2 force constants of an adsorbate by finite differences in the DFT code, 6 runs (172 atoms): 1,060 to 4,170 s each on 16 vCPUs (AMD EPYC, Intel Xeon)."]}